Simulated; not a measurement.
{"formula": "Mg5Pt3", "space_group": "I4/mcm", "property": "relaxed structure and formation energy", "method": {"name": "r²SCAN", "program": "our DFT code", "known_error": "On alloys and other crystals with few anions or none in our tests, it missed measured formation enthalpies by 0.05 eV per atom and volumes by 1.5% on average. Its competing phases and elements may have used any of our builds. Put on one zero, their energies agreed within 0.13 meV per atom in nine of ten, but about one magnetic run in fifty ended in another state."}, "notes": ["A learned potential took the relaxation's first steps, and DFT finished it. No distortion of lower symmetry was looked for, except any that an order of spins or orbitals brings, so the crystal may be unstable against one.", "The values with spin–orbit coupling rest on a further run, with no atom moved. All the others leave it out. In our tests on six compounds, our DFT code and VASP differed by 0.01 eV per atom on average in the coupling's effect on the formation energy.", "The hull is built from a list of measured and predicted phases of these elements, in the same method. Most of those were relaxed by a learned potential and then loosely by DFT, which in a few left the potential's cell as it was.", "In our tests the cohesive energies of 22 transition metals missed by 0.4 eV per atom on average, and a compound carries its elements' errors in proportion.", "The states at the Fermi level are averaged over about 0.1 eV.", "A label such as Mg1 counts that element's sites, in the structure's order.", "The formation energy is relative to hcp Mg and fcc Pt."], "structure": {"cell": {"a": 10.234, "c": 5.314}, "sites": [["Mg", "4b", 0, 0.5, 0.25], ["Mg", "16k", 0.0784, 0.2173, 0], ["Pt", "4a", 0, 0, 0.25], ["Pt", "8h", 0.1615, 0.6615, 0]], "relaxed_in": "r²SCAN", "before_relaxation": {"source": "a guess, made by putting other elements into another crystal's structure, and relaxing or resizing it with learned potentials", "space_group": "I4/mcm", "cell": {"a": 10.225, "c": 5.303}, "sites": [["Mg", "4b", 0, 0.5, 0.25], ["Mg", "16k", 0.078, 0.2176, 0], ["Pt", "4a", 0, 0, 0.25], ["Pt", "8h", 0.1612, 0.6612, 0]]}}, "values": {"formation_energy_eV_per_atom": -0.742, "energy_above_hull_meV_per_atom": 47, "cohesive_energy_eV_per_atom": 3.94, "band_gap_eV": 0.0, "states_at_fermi_level_per_eV_per_atom": 0.33, "unenhanced_sommerfeld_coefficient_mJ_per_K2_per_mol_of_atoms": 0.77, "density_g_per_cm3": 8.44, "volume_Å3_per_atom": 17.39, "magnetic_order": "none", "formation_energy_with_spin_orbit_eV_per_atom": -0.709, "band_gap_with_spin_orbit_eV": 0.0, "states_at_fermi_level_with_spin_orbit_per_eV_per_atom": 0.32, "dimensions_of_bonding": 3, "is_polar": false, "nearest_neighbours_Å": {"Mg–Mg": 2.66, "Pt–Pt": 2.66, "Mg–Pt": 2.69}, "neighbours": {"Mg1": "10 Mg (2 at 2.66 and 8 at 3.28 Å) and 4 Pt at 2.69 Å", "Mg2": "6 Pt at 2.71 to 3.05 Å and 9 Mg at 2.96 to 3.34 Å", "Pt1": "2 Pt at 2.66 Å and 8 Mg at 2.71 Å", "Pt2": "10 Mg at 2.69 to 3.05 Å"}, "lowest_mixture_of_other_formulas": [{"formula": "Mg3Pt2", "space_group": "C2/c", "share_of_atoms": 0.625, "formation_energy_eV_per_atom": -0.82, "structure_is_from": "our own calculations"}, {"formula": "Mg2Pt", "space_group": "I4/mcm", "share_of_atoms": 0.375, "formation_energy_eV_per_atom": -0.739, "structure_is_from": "the Materials Project"}], "energy_above_that_mixture_meV_per_atom": 47}, "notes_on_the_results": {"notes": ["Another structure of this formula, one from Alexandria in space group C2/m, lies 5 meV per atom below the crystal. That structure has a formation energy of −0.747 eV per atom and 17.6 Å³ per atom, and is listed with 16 atoms in its primitive cell. On its own mesh of k-points, that structure's gap is zero in r²SCAN.", "The relaxed crystal is itself among the listed phases, one built by analogy with a form of Ca₅Pt₃.", "No lower state came from starting with parallel spins."]}, "run_times": {"relaxation_and_ground_state": ["The learned potential PET-MAD, first guess at the structure, which DFT may not use (16 atoms): 6 s on 4 vCPUs (AMD EPYC).", "Our DFT code, r²SCAN single point, 5 runs (16 atoms): from 21 s (160 k-points, light settings) to 72 s (160 k-points, spin-polarised, light settings) on 4 vCPUs (Intel Xeon), summing to 3.6 min.", "Our DFT code, r²SCAN relaxation (16 atoms, 160 k-points, 4 steps): 13 s on 16 vCPUs (Intel Xeon).", "Our DFT code, r²SCAN single point with band energies (16 atoms, 160 k-points, bands at 129 k-points): 13 s on 16 vCPUs (Intel Xeon).", "Our DFT code, r²SCAN single point with density of states (16 atoms, 81 k-points, 648-point k-mesh for the density of states): 16 s on 16 vCPUs (Intel Xeon).", "Our DFT code, r²SCAN+SOC single point with density of states (16 atoms, 81 k-points, 648-point k-mesh for the density of states): 43 s on 16 vCPUs (Intel Xeon).", "Together these used 37 vCPU-minutes."]}}